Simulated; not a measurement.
{"formula": "InGaP2", "space_group": "P-4m2", "property": "barrier to an ion's migration", "of": {"ion": "In", "charge": 3, "mechanism": "interstitial", "path": "the easiest"}, "method": {"name": "HSE06 in a supercell, on paths from nudged elastic bands in the learned potential PET-MAD", "program": "The DFT code, with UPET 0.3.1 and ASE 3.30 for the paths", "known_error": "In our tests on 21 barriers of charged defects in insulators, nearly all of them vacancies, HSE06 missed the measured one by 0.16 eV on average and was too low in 17, where r²SCAN missed by 0.13 eV; none of those had a charge of over 2, for which supercells err more."}, "notes": ["The barrier is the least energy, above the lowest form of one isolated interstitial, at which the hops that were found join into an endless path. The energy to make the interstitial, its binding to other defects, and zero-point motion are left out.", "The potential's own values and the hops' lengths come from structures that the learned potential PET-MAD relaxed and DFT didn't. The potential was trained on r²SCAN, and has no notion of charge.", "HSE06 samples the supercell's whole zone with one special k-point.", "The limiting hop is that of DFT's path, and needn't be the one that sets the potential's own barrier.", "The search follows a limited number of forms and hops, and can miss a lower path.", "Fixed settings of the search for hops, unless a run says otherwise: BFGS relaxes the defect's forms to 0.015 eV/Å or for 150 steps, whichever comes first. A band starts with 5 to 9 images between its ends, and has springs of 1 eV/Å² and the improved tangent. FIRE moves it to 0.3 eV/Å or for 25 steps, and then, with its top image climbing and looser limits for the others, to 0.04 eV/Å or for 80 steps. A band that passes a resting place is split there. A top image that hasn't settled is then moved on its own, by BFGS. A hop is given up if its ends relax to other places, if over 0.12 eV/Å is left on its top image, or if an atom jumps over 2.2 Å between images. In a larger cell BFGS relaxes each form and saddle to 0.01 eV/Å or for 110 steps, with a saddle kept from moving along its band. Any band still running 120 minutes into the search is stopped, and so is any relaxation at 180 minutes.", "Fixed settings of DFT's correction of a hop: it takes up to 10 quasi-Newton steps, which start from the potential's force constants and move no atom over 0.2 Å. They end once the next is predicted to change the energy by under 0.02 eV, or 0.06 after the last that is allowed, and that change is added. A saddle whose first forces reach 0.15 eV/Å (rms) is also tested by a step off it, if any step is left. HSE06 takes its own such steps after the semilocal functional's, from that one's geometry and force constants wherever it has settled the cell.", "The remaining notes are on the crystal's structure and ground state.", "The gap in r²SCAN is typically 20 to 30% too narrow, by our tests."], "caution": "Some of these results are doubtful; see the notes after them.", "values": {"barrier_eV": 0.75, "path_crosses_the_crystal": "in the ab plane", "hops_calculated_in_DFT": [{"between": "form B and form C", "length_Å": 2.44, "direction": "along ⟨201⟩", "saddle_above_the_lowest_form_eV": 0.75}, {"between": "form C and form C", "atoms_move_by_Å": [2.48, 2.46], "saddle_above_the_lowest_form_eV": 1.01}, {"between": "form A and form C", "length_Å": 2.46, "direction": "along ⟨201⟩", "saddle_above_the_lowest_form_eV": 1.01}, {"between": "form C and form C", "atoms_move_by_Å": [2.48, 2.46], "saddle_above_the_lowest_form_eV": 1.29}], "energy_above_the_lowest_form_eV": {"form B": 0.0, "form A": 0.17, "form C": 0.69}, "neighbours_of_the_moving_ion": {"at_the_limiting_saddle": "3 P at 2.42 to 2.59 Å and 2 Ga at 2.78 to 2.82 Å", "nearest_other_atom_there": "In at 2.93 Å", "nearest_P_there_had_they_not_moved": "2.06 to 2.59 Å"}, "by_the_learned_potential_alone": {"barrier_without_size_correction_eV": 0.97, "energies_along_the_limiting_hop_without_size_correction_eV": [0.14, 0.31, 0.79, 1.04, 0.82, 0.41, 0.29], "limiting_hop_bows_by_Å": 0.0}}, "structure": {"cell": {"a": 4.002, "c": 5.718}, "sites": [["In", "1a", 0, 0, 0], ["Ga", "1c", 0.5, 0.5, 0.5], ["P", "2g", 0, 0.5, 0.2714]], "relaxed_in": "r²SCAN", "starting_structure": "an ordered model of a disordered alloy, made by putting other elements into a structure from the Materials Project or the Crystallography Open Database and relaxing it with the learned potential PET-OMat"}, "ground_state": {"method": "r²SCAN", "program": "dft", "energy_above_hull_meV_per_atom": 29, "magnetic_order": "none"}, "notes_on_the_results": {"notes": ["The supercell has 64 atoms and repeats every 11.4 Å, with the crystal's lattice held. The interstitial is made by adding In³⁺, against a uniform background charge, so no polaron goes with it. A real interstitial may take a lower charge than that. The lattice is r²SCAN's, and HSE06's own could give another barrier. The potential has no notion of charge, so its own energies may be those of another charge.", "As the potential relaxes it in this supercell, without DFT, the interstitial can rest in several forms. Form A is at (0.50, 0.50, 0.00), with 4 P at 2.64 Å and 2 Ga at 2.98 Å. Form B, which is 0.14 eV higher, is at (0.00, 0.00, 0.50), with 4 P at 2.52 Å and 4 Ga at 2.99 Å. Form C, which is 0.28 eV higher, is at (0.50, 0.00, 0.25), with 2 Ga at 2.69 Å and 6 P at 2.81 to 3.03 Å.", "The barrier isn't corrected for the strain between the defect and its periodic copies, which is often worth 0.1 eV. The potential's correction, from a cell of 256 atoms (19.7 Å), wasn't applied, since the potential is too far from HSE06 here.", "For comparison, r²SCAN by the DFT code puts the limiting saddle 0.86 eV above the same form of the interstitial, in the same supercell, where HSE06 has 0.75.", "On the interstitial as r²SCAN had relaxed it, HSE06 found forces of 0.06 eV/Å (rms), so small that the gain from relaxing was only estimated. On the saddle as r²SCAN had relaxed it, HSE06 found forces of 0.07 eV/Å (rms), and took 6 steps, which moved atoms by up to 0.54 Å.", "HSE06's barrier was sought only for the easiest path. In the semilocal functional, the easiest path takes 0.86 eV, and joining hops into one network in all three directions takes 0.95 eV, by a calculation that rests partly on structures which only the potential relaxed.", "In the supercell the potential has 1.04 eV for the saddle that limits its own easiest path, and on the same structures, with no atom moved, a second potential, PET-OMat, has 1.21 eV.", "The remaining notes are on the crystal's structure and ground state.", "Another structure of this formula, one from Alexandria in space group I-42d, lies 17 meV per atom below the crystal."]}, "run_times": {"this_property": ["HSE06 single point, 14 runs: from 7 s (4 atoms, 64 k-points) to 70 s (65 atoms, 1 k-point, charged cell) on 16 vCPUs, summing to 13 min.", "r²SCAN single point, 27 runs: from 5 s (4 atoms, 64 k-points) to 33 s (65 atoms, 1 k-point, charged cell) on 4 vCPUs, summing to 11 min.", "The learned potential PET-MAD, relaxations and nudged elastic bands for an interstitial's hops (65 atoms, at least 4 paths, minima and saddles relaxed again with 257 atoms): 2.7 min on 16 vCPUs (AMD EPYC).", "The learned potential PET-MAD, finite-difference Hessian to precondition DFT's steps, 7 runs (65 atoms): 43 to 59 s each on 4 vCPUs, summing to 6.2 min.", "Together these used 5.3 vCPU-hours."]}}